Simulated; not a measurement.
{"material": "amorphous Ba₃₇Pb₂₃Te₄₀ oxide", "family": "optical oxide films and glasses", "design": {"base": "Pb", "second": "Te", "second_percent": 40, "third": "Ba", "third_percent": 37, "fourth": null, "fourth_percent": 0}, "nominal_atomic_percent": {"Ba": 15.42, "O": 58.33, "Pb": 9.58, "Te": 16.67}, "method": "One cell of this glass, which learned potentials quenched from the melt and DFT then relaxed. One cell's values scatter about the glass's. Springs kept the hot anions from pairing. So fast a quench leaves more disorder than a real glass has, and the composition may really crystallise or unmix. VASP then calculated the cells in r²SCAN+rVV10 at one k-point, without spin. A cell counts as relaxed if no force is over 0.15 eV/Å. A learned potential proposes how the ions follow a strain or a field, and directions in which it slides are pinned. That can leave one cell's modulus a fifth too high. The moduli are Voigt's averages, an upper bound. Neighbours are counted within 1.32 times the cation's usual distance to its three nearest anions, and their means are over the cations. The mean bond length averages each kind of bond's median. The formation energy is from the elements' crystals and molecules, whose runs had their own cutoff and k-meshes, with no correction. The electrons' responses are plain r²SCAN's. The spectrum is of independent electrons on a finer mesh, with the empty bands raised by HSE06's shift. Tauc's line is fitted where α is 30,000 to 200,000 per cm, and no gap is given where it ends well below the cells' lowest transitions. The index is at 633 nm, from ε∞ in a finite field, with that spectrum's dispersion.", "check_against_measurements": {"summary": "Against measurements on dense films and bulk glasses of oxides and oxynitrides, this method's mean error, and its root-mean-square error in a change, were: density 1% low and 5% (45 cases); Young's modulus 18% low and 21% (29 cases); index 1% high and 3% (34 cases); dielectric constant κ 3% low and 37% (76 cases); Tauc gap 13% low and 23% (31 cases, and 1 with no value). Over amorphous materials of all sorts, they were 1% high and 2% for 50 bond lengths, and 1% high and 13% for 53 coordination numbers. No formation energy or thermal conductivity was compared.", "properties": {"density": {"bar": "met", "least_change_taken_as_resolved": "12%"}, "Young's modulus": {"bar": "missed, with an error in a change of 21% (23% among films), against a bar of 11% and 64% for predicting no change", "least_change_taken_as_resolved": "26%"}, "refractive index": {"bar": "missed, with an error in a change of 4.1% among films, against a bar of 3.5% and 19% for predicting no change", "least_change_taken_as_resolved": "7%"}, "dielectric constant κ": {"bar": "missed, with an error in a change of 37% (45% among films), against a bar of 15% and 90% for predicting no change", "least_change_taken_as_resolved": "57%"}, "Tauc gap": {"bar": "missed, with an error in a change of 23%, against a bar of 9% and 39% for predicting no change", "least_change_taken_as_resolved": "26%"}, "mean bond length": {"bar": "missed, with an error in a change of 2.7% among films, against a bar of 2% and 22% for predicting no change", "least_change_taken_as_resolved": "4%"}, "mean coordination number": {"bar": "missed, with an error in a change of 13% (15% among films), against a bar of 10% and 69% for predicting no change", "least_change_taken_as_resolved": "17%"}}}, "atoms_in_the_cell": {"Ba": 15, "O": 58, "Pb": 9, "Te": 17}, "density_g_per_cm3": 5.9, "youngs_modulus_gpa": 33.183, "mean_coordination": 5.0, "mean_bond_length_angstrom": 2.468, "formation_energy_ev_per_atom": -1.875, "static_dielectric_constant": 14.781, "refractive_index": 1.991, "tauc_gap_ev": 3.336, "bulk_modulus_gpa": 25.085, "shear_modulus_gpa": 12.967, "electronic_dielectric_constant": 3.748, "hse06_gap_between_levels_at_gamma_ev": 3.171, "failures": [], "structure_from_the_learned_potential": {"cubic_cell_side_angstrom": 12.507, "positions_angstrom": {"Ba": [[3.875, 9.23, 2.43], [4.902, 0.884, 7.456], [8.981, 10.566, 0.848], [2.753, 5.485, 3.673], [6.902, 11.77, 4.293], [0.019, 11.353, 3.877], [2.744, 9.625, 6.141], [10.797, 9.915, 7.636], [3.193, 4.712, 7.491], [11.52, 4.656, 7.974], [12.2, 7.14, 1.662], [9.198, 7.423, 10.639], [9.802, 1.082, 6.231], [7.623, 6.945, 2.018], [1.068, 0.431, 7.929]], "O": [[9.029, 4.696, 6.343], [1.749, 3.683, 2.157], [1.117, 7.13, 11.63], [0.311, 10.335, 6.246], [12.503, 0.914, 5.529], [7.67, 8.591, 0.157], [10.754, 8.661, 0.072], [2.391, 7.029, 1.557], [5.674, 1.634, 10.076], [8.91, 1.933, 4.008], [5.166, 9.292, 4.794], [1.247, 5.46, 9.14], [11.271, 4.765, 1.125], [6.716, 11.707, 12.123], [5.631, 1.67, 3.513], [8.258, 9.551, 9.142], [3.233, 11.449, 8.076], [5.347, 4.84, 9.533], [3.232, 2.357, 8.897], [0.03, 1.423, 10.278], [4.812, 7.498, 0.34], [11.284, 3.372, 5.633], [1.438, 8.057, 4.046], [3.206, 0.716, 11.208], [8.802, 5.588, 0.031], [4.415, 12.213, 5.258], [7.822, 0.288, 1.994], [12.345, 5.812, 4.1], [11.087, 5.265, 10.851], [11.712, 2.594, 3.101], [10.324, 2.462, 8.71], [6.078, 5.062, 7.049], [2.558, 11.087, 3.678], [11.118, 11.322, 11.673], [2.878, 9.235, 12.181], [3.018, 8.823, 9.005], [1.116, 0.811, 2.165], [6.428, 7.007, 10.538], [3.391, 5.815, 11.373], [5.251, 6.851, 3.386], [3.885, 6.967, 5.845], [8.043, 11.135, 6.757], [4.845, 11.841, 2.394], [6.765, 2.163, 6.061], [11.399, 8.976, 9.93], [1.058, 6.642, 6.534], [1.383, 11.054, 10.049], [10.967, 12.35, 8.515], [8.73, 3.003, 1.419], [9.758, 11.387, 4.339], [8.063, 9.426, 3.229], [10.895, 9.177, 3.012], [10.396, 7.06, 7.169], [7.99, 5.895, 8.704], [9.194, 6.795, 4.467], [1.141, 3.035, 6.952], [4.214, 3.377, 5.276], [6.124, 11.417, 8.846]], "Pb": [[0.977, 4.829, 11.177], [0.956, 7.638, 8.854], [5.613, 5.343, 11.772], [10.271, 4.431, 3.838], [5.976, 9.104, 11.475], [5.89, 0.835, 0.943], [7.587, 3.629, 7.872], [7.378, 0.118, 10.321], [1.085, 0.042, 11.857]], "Te": [[0.433, 2.481, 1.643], [12.011, 9.649, 11.571], [2.924, 7.379, 12.318], [6.997, 10.043, 7.872], [9.592, 9.477, 4.329], [0.503, 2.705, 5.194], [3.984, 2.313, 10.61], [9.337, 1.456, 2.257], [3.207, 10.555, 9.757], [0.033, 7.425, 5.148], [10.694, 1.073, 9.92], [5.545, 7.478, 5.152], [6.127, 6.345, 8.627], [3.592, 0.181, 3.63], [8.772, 6.587, 6.332], [10.109, 4.284, 12.231], [5.968, 3.147, 4.624]]}}, "structure_relaxed_by_dft": {"cubic_cell_side_angstrom": 12.549, "positions_angstrom": {"Ba": [[3.797, 9.288, 2.419], [4.98, 0.869, 7.511], [8.941, 10.624, 0.858], [2.589, 5.663, 3.352], [7.116, 11.973, 4.323], [0.105, 11.419, 3.76], [2.824, 9.438, 6.074], [10.622, 10.089, 7.66], [3.227, 4.715, 7.539], [11.571, 4.561, 8.07], [12.182, 7.284, 1.515], [9.125, 7.462, 10.712], [9.881, 1.245, 6.202], [7.688, 6.997, 2.088], [1.189, 0.692, 8.318]], "O": [[9.099, 4.594, 6.603], [1.979, 3.486, 2.105], [0.826, 7.235, 11.555], [0.033, 9.569, 5.918], [0.191, 0.817, 5.646], [7.64, 8.636, 0.19], [10.711, 8.814, 0.005], [2.237, 7.347, 1.308], [5.835, 1.679, 10.103], [8.959, 1.87, 3.958], [5.174, 9.025, 4.884], [1.236, 5.529, 9.093], [11.493, 4.69, 1.028], [6.733, 11.79, 12.2], [5.743, 1.732, 3.579], [8.199, 9.382, 8.953], [3.216, 11.45, 7.945], [5.159, 4.946, 9.681], [3.31, 2.315, 9.05], [12.345, 2.056, 10.039], [4.696, 7.786, 0.323], [11.506, 3.32, 5.61], [1.424, 8.2, 3.953], [3.523, 0.506, 11.2], [9.057, 5.779, 0.246], [4.699, 12.176, 5.32], [7.914, 0.349, 1.922], [0.03, 5.797, 3.912], [11.011, 5.301, 10.828], [12.008, 2.453, 3.087], [9.97, 2.483, 8.639], [6.088, 5.037, 7.199], [2.629, 11.184, 3.963], [10.791, 11.432, 11.557], [2.502, 10.244, 0.492], [2.912, 8.774, 8.711], [1.327, 0.677, 2.081], [6.321, 7.115, 10.611], [3.192, 5.974, 11.57], [5.288, 6.69, 3.279], [3.843, 6.683, 5.68], [8.005, 11.072, 6.744], [4.9, 11.905, 2.509], [7.033, 1.948, 6.113], [11.138, 9.132, 9.873], [1.056, 6.93, 6.488], [1.374, 10.936, 9.897], [11.076, 12.548, 8.526], [8.669, 3.106, 1.428], [9.958, 11.409, 4.546], [8.153, 9.556, 3.3], [10.919, 9.355, 2.92], [10.451, 7.025, 7.189], [7.915, 5.767, 8.996], [9.162, 6.595, 4.558], [1.229, 3.025, 7.01], [4.412, 2.944, 5.721], [6.119, 11.34, 8.867]], "Pb": [[1.016, 4.955, 11.198], [0.759, 7.669, 8.811], [5.346, 5.621, 11.997], [10.731, 4.556, 3.717], [5.923, 9.203, 11.575], [5.87, 0.832, 0.993], [7.608, 3.577, 8.162], [7.416, 0.012, 10.348], [1.656, 12.035, 12.36]], "Te": [[0.615, 2.364, 1.58], [11.817, 9.861, 11.448], [2.716, 7.774, 12.085], [6.893, 9.993, 7.793], [9.714, 9.535, 4.337], [0.668, 2.605, 5.253], [4.128, 2.206, 10.722], [9.358, 1.573, 2.181], [3.151, 10.456, 9.55], [0.004, 7.688, 5.113], [10.678, 1.253, 9.893], [5.533, 7.196, 5.079], [6.102, 6.316, 8.764], [3.73, 0.163, 3.815], [8.832, 6.461, 6.422], [10.17, 4.375, 12.279], [6.078, 3.041, 4.873]]}}, "run_times": ["melt and quench on the learned potential PET-MAD-S 1.6 (with VASP's single points, to correct its pressure), 6 runs (99 to 103 atoms): 9,876 to 20,886 s each on 4 vCPUs (AMD EPYC).", "r²SCAN+rVV10 relaxation in VASP, 6 runs (99 to 103 atoms): 891 to 5,256 s each on 16 vCPUs (AMD EPYC, Intel Xeon).", "r²SCAN response to a field in VASP, 4 runs (99 to 103 atoms): 1,774 to 4,407 s each on 16 vCPUs (AMD EPYC, Intel Xeon).", "r²SCAN+rVV10 force constants in VASP, 4 runs (99 to 103 atoms): 548 to 1,411 s each on 16 vCPUs (AMD EPYC, Intel Xeon).", "r²SCAN+rVV10 elastic constants in VASP, 6 runs (99 to 103 atoms): 931 to 4,022 s each on 16 vCPUs (AMD EPYC, Intel Xeon).", "HSE06 levels in VASP, 4 runs (99 to 103 atoms): 317 to 628 s each on 16 vCPUs (AMD EPYC, Intel Xeon).", "r²SCAN optical spectrum in VASP, 4 runs (99 to 103 atoms): 808 to 1,559 s each on 16 vCPUs (AMD EPYC, Intel Xeon).", "r²SCAN response to a field in VASP (again, by damped steps, as the Born charges had missed their sum rule) (103 atoms): 3,589 s on 16 vCPUs (AMD EPYC)."]}